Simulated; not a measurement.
{"formula": "BaCd2Ge2", "space_group": "I4/mmm", "property": "relaxed structure and formation energy", "method": {"name": "r²SCAN", "program": "dft", "known_error": "On alloys and other crystals with few anions or none in our tests, it missed measured formation enthalpies by 0.05 eV per atom and volumes by 1.5% on average. Its competing phases and elements may have used one too. Put on one zero, their energies agreed within 0.13 meV per atom in nine of ten, but about one magnetic run in fifty ended in another state."}, "notes": ["A learned potential took the relaxation's first steps, and DFT finished it. No distortion of lower symmetry was looked for, except any that an order of spins or orbitals brings, so the crystal may be unstable against one.", "The hull is built from a list of measured and predicted phases of these elements, in the same method. Most of those were relaxed by a learned potential and then loosely by DFT, which in a few left the potential's cell as it was.", "The states at the Fermi level are averaged over about 0.1 eV.", "The formation energy is relative to bcc Ba, hcp Cd and diamond Ge.", "Our list of phases has no other structure of this formula, so none was compared."], "structure": {"cell": {"a": 4.741, "c": 11.179}, "sites": [["Ba", "2a", 0, 0, 0], ["Cd", "4d", 0, 0.5, 0.25], ["Ge", "4e", 0, 0, 0.386]], "relaxed_in": "r²SCAN", "before_relaxation": {"source": "a measured one from the Crystallography Open Database", "space_group": "I4/mmm", "cell": {"a": 4.678, "c": 11.44}, "sites": [["Ba", "2a", 0, 0, 0], ["Cd", "4d", 0, 0.5, 0.25], ["Ge", "4e", 0, 0, 0.3873]]}}, "values": {"formation_energy_eV_per_atom": -0.423, "energy_above_hull_meV_per_atom": 0, "cohesive_energy_eV_per_atom": 2.81, "band_gap_eV": 0.0, "states_at_fermi_level_per_eV_per_atom": 0.17, "unenhanced_sommerfeld_coefficient_mJ_per_K2_per_mol_of_atoms": 0.41, "density_g_per_cm3": 6.71, "volume_Å3_per_atom": 25.13, "magnetic_order": "none", "dimensions_of_bonding": 3, "is_polar": false, "nearest_neighbours_Å": {"Ge–Ge": 2.55, "Cd–Ge": 2.82, "Ba–Ge": 3.59}, "neighbours": {"Ba": "8 Ge at 3.59 Å and 8 Cd at 3.66 Å", "Cd": "4 Ge at 2.82 Å, 4 Cd at 3.35 Å and 4 Ba at 3.66 Å", "Ge": "1 Ge at 2.55 Å, 4 Cd at 2.82 Å and 4 Ba at 3.59 Å"}, "lowest_mixture_of_other_formulas": [{"formula": "Ba3Cd8Ge4", "space_group": "I4/mmm", "share_of_atoms": 0.75, "formation_energy_eV_per_atom": -0.423, "structure_is_by_analogy": true}, {"formula": "BaGe2", "space_group": "Pnma", "share_of_atoms": 0.15, "formation_energy_eV_per_atom": -0.631, "structure_is_from": "the Materials Project"}, {"formula": "Ge", "share_of_atoms": 0.1}], "energy_above_that_mixture_meV_per_atom": -11}, "measured": ["Measured at 298 K: a = 4.678 Å and c = 11.440 Å (source paper unknown; COD 1563694). The relaxed volume is 0.4% larger. In the measured cell, the relaxed fractional coordinates put every atom within 0.02 Å of its measured place.", "Measured: volume 25.03 Å³/atom (298 K, diffraction)."], "notes_on_the_results": {"notes": ["The relaxed crystal is itself among the listed phases, one from the Materials Project, and the Materials Project or the COD lists a sample in its space group.", "No lower state came from starting with parallel spins.", "Its electrons could fill whole bands, but these overlap the next by at least 0.84 eV."]}, "run_times": {"relaxation_and_ground_state": ["r²SCAN single point, 5 runs (5 atoms): from 7 s (256 k-points, spin-polarised, light settings) to 10 s (864 k-points) on 4 vCPUs (AMD EPYC), summing to 41 s.", "r²SCAN relaxation (5 atoms, 288 k-points, 5 steps): 10 s on 4 vCPUs (AMD EPYC).", "r²SCAN single point with band energies (5 atoms, 400 k-points, bands at 153 k-points): 20 s on 4 vCPUs (AMD EPYC).", "Together these used 4.7 vCPU-minutes."]}}